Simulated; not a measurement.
{"formula": "Nb2Mn4Ga3C3", "space_group": "C2/c", "property": "electric field gradients and quadrupole couplings", "method": {"name": "r²SCAN", "program": "dft", "known_error": "In our tests on 74 crystals, none a known magnet or with a U, 83 quadrupole couplings lay typically 10% from the measured ones, but small ones can be far off, and in four salts with nearly degenerate d orbitals Fe's Mössbauer splittings were mostly 1.6 to 3 times too large."}, "notes": ["The gradients are for atoms at rest. Vzz is the tensor's principal value of largest size. A coupling is the size of eQVzz/h, for the isotope's tabulated quadrupole moment Q (Stone, IAEA, INDC(NDS)-0833, 2021). A site's number counts its element's sites in the structure's order.", "The gradients are those of the magnetic state, whose order, uneven filling of the orbitals or slight distortion can give a site a gradient or an asymmetry that the structure's symmetry forbids. Where it makes a site's atoms differ, the largest is given. An NQR line leaves out the hyperfine field of that order, which would split it.", "The remaining notes are on the crystal's structure and ground state.", "r²SCAN can give a metal moments that are too large, or that the real one lacks, and can choose the wrong order."], "caution": "Some of these results are doubtful; see the notes after them.", "values": {"sites": {"Nb": {"Vzz_1e21_V_per_m2": -0.85, "asymmetry": 0.88, "isotope": "93Nb", "quadrupole_coupling_size_MHz": 6.61, "highest_NQR_line_MHz": 1.03}, "Mn1": {"Vzz_1e21_V_per_m2": 0.85, "asymmetry": 0.45, "isotope": "55Mn", "quadrupole_coupling_size_MHz": 6.78, "highest_NQR_line_MHz": 1.96}, "Mn2": {"Vzz_1e21_V_per_m2": 0.87, "asymmetry": 0.6, "isotope": "55Mn", "quadrupole_coupling_size_MHz": 6.91, "highest_NQR_line_MHz": 1.95}, "Ga1": {"Vzz_1e21_V_per_m2": -10.0, "asymmetry": 0.46, "Vzz_axis": "at 37° to its shortest bond (to Mn)", "isotope": "69Ga", "quadrupole_coupling_size_MHz": 41.5, "highest_NQR_line_MHz": 21.5}, "Ga2": {"Vzz_1e21_V_per_m2": -9.8, "asymmetry": 0.5, "Vzz_axis": "at 37° to its shortest bond (to Mn)", "isotope": "69Ga", "quadrupole_coupling_size_MHz": 40.5, "highest_NQR_line_MHz": 21.1}, "C1": {"Vzz_1e21_V_per_m2": -1.38, "asymmetry": 0.39}, "C2": {"Vzz_1e21_V_per_m2": 0.69, "asymmetry": 0.63}}}, "structure": {"cell": {"a": 9.024, "b": 5.209, "c": 13.006, "beta": 103.36}, "sites": [["Nb", "8f", 0.0495, 0.0832, 0.8998], ["Mn", "8f", 0.1114, 0.4168, 0.0843], ["Mn", "8f", 0.2215, 0.4164, 0.4159], ["Ga", "4e", 0, 0.5128, 0.25], ["Ga", "8f", 0.2021, 0.1184, 0.2504], ["C", "4c", 0.25, 0.25, 0], ["C", "8f", 0.0835, 0.2502, 0.5001]], "relaxed_in": "r²SCAN", "starting_structure": "a calculated one from the Open Quantum Materials Database"}, "ground_state": {"method": "r²SCAN", "program": "dft", "energy_above_hull_meV_per_atom": 52, "magnetic_order": "ferromagnetic"}, "notes_on_the_results": {"notes": ["By Löwdin's projections, Ga1's p orbital along the axis of Vzz holds 1.00 electrons, and the two across it 0.72 each on average; Ga2's p orbital along the axis of Vzz holds 1.00 electrons, and the two across it 0.72 each on average. These counts move charge from anions to cations, so they compare only between sites with like neighbours, and to about 0.03 electron. In our tests such counts followed large changes of a gradient, but not always those of about 10%.", "At Nb, Mn1, Mn2, C1 and C2, a coarser mesh of k-points may change the gradient by up to a quarter, or by 0.04 × 10²¹ V/m² where it is small.", "Where the asymmetry is near 1, Vzz's sign and axis say little."]}, "run_times": {"this_property": ["r²SCAN single point with electric field gradients, 2 runs (24 atoms, spin-polarised): 1.9 min (300 k-points) and 6.1 min (720 k-points) on 16 vCPUs (Intel Xeon).", "r²SCAN single point (24 atoms, 300 k-points, spin-polarised): 3.8 min on 16 vCPUs (Intel Xeon).", "Together these used 3.2 vCPU-hours."]}}